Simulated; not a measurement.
{"formula": "Rh2PtAl3", "space_group": "P4/mmm", "property": "relaxed structure and formation energy", "method": {"name": "r²SCAN", "program": "our DFT code", "known_error": "On alloys and other crystals with few anions or none in our tests, it missed measured formation enthalpies by 0.05 eV per atom and volumes by 1.5% on average. Its competing phases and elements may have used any of our builds. Put on one zero, their energies agreed within 0.13 meV per atom in nine of ten, but about one magnetic run in fifty ended in another state."}, "notes": ["A learned potential took the relaxation's first steps, and DFT finished it. No distortion of lower symmetry was looked for, except any that an order of spins or orbitals brings, so the crystal may be unstable against one.", "The values with spin–orbit coupling rest on a further run, with no atom moved. All the others leave it out. In our tests on six compounds, our DFT code and VASP differed by 0.01 eV per atom on average in the coupling's effect on the formation energy.", "The hull is built from a list of measured and predicted phases of these elements, in the same method. Most of those were relaxed by a learned potential and then loosely by DFT, which in a few left the potential's cell as it was.", "In our tests the cohesive energies of 22 transition metals missed by 0.4 eV per atom on average, and a compound carries its elements' errors in proportion.", "The states at the Fermi level are averaged over about 0.1 eV.", "A label such as Al1 counts that element's sites, in the structure's order.", "The formation energy is relative to fcc Rh, fcc Pt and fcc Al.", "Our list of phases has no other structure of this formula, so none was compared."], "caution": "Some of these results are doubtful; see the notes after them.", "structure": {"cell": {"a": 3.052, "c": 8.77}, "sites": [["Rh", "2g", 0, 0, 0.333], ["Pt", "1a", 0, 0, 0], ["Al", "1d", 0.5, 0.5, 0.5], ["Al", "2h", 0.5, 0.5, 0.1718]], "relaxed_in": "r²SCAN", "before_relaxation": {"source": "a calculated one from the Alexandria database", "space_group": "P4/mmm", "cell": {"a": 3.087, "c": 8.787}, "sites": [["Rh", "2g", 0, 0, 0.3329], ["Pt", "1a", 0, 0, 0], ["Al", "1d", 0.5, 0.5, 0.5], ["Al", "2h", 0.5, 0.5, 0.1711]]}}, "values": {"formation_energy_eV_per_atom": -1.091, "energy_above_hull_meV_per_atom": 56, "cohesive_energy_eV_per_atom": 5.65, "band_gap_eV": 0.0, "states_at_fermi_level_per_eV_per_atom": 0.48, "unenhanced_sommerfeld_coefficient_mJ_per_K2_per_mol_of_atoms": 1.12, "density_g_per_cm3": 9.79, "volume_Å3_per_atom": 13.62, "magnetic_order": "none", "formation_energy_with_spin_orbit_eV_per_atom": -1.079, "band_gap_with_spin_orbit_eV": 0.0, "states_at_fermi_level_with_spin_orbit_per_eV_per_atom": 0.48, "dimensions_of_bonding": 3, "is_polar": false, "nearest_neighbours_Å": {"Rh–Al": 2.58, "Pt–Al": 2.63}, "neighbours": {"Rh": "8 Al (4 at 2.58 and 4 at 2.61 Å), 1 Pt at 2.92 Å and 5 Rh (1 at 2.93 and 4 at 3.05 Å)", "Pt": "8 Al at 2.63 Å, 2 Rh at 2.92 Å and 4 Pt at 3.05 Å", "Al1": "8 Rh at 2.61 Å and 6 Al (2 at 2.88 and 4 at 3.05 Å)", "Al2": "4 Rh at 2.58 Å, 4 Pt at 2.63 Å and 6 Al (1 at 2.88, 1 at 3.01 and 4 at 3.05 Å)"}, "lowest_mixture_of_other_formulas": [{"formula": "RhAl", "space_group": "Pm-3m", "share_of_atoms": 0.667, "formation_energy_eV_per_atom": -1.167, "structure_is_from": "the Materials Project"}, {"formula": "PtAl", "space_group": "P2_13", "share_of_atoms": 0.333, "formation_energy_eV_per_atom": -1.11, "structure_is_from": "the Materials Project"}], "energy_above_that_mixture_meV_per_atom": 56}, "notes_on_the_results": {"notes": ["In a separate calculation of its elastic constants at 0 K, a strain lowered the structure's energy, so it came out mechanically unstable. These values are for it undistorted.", "No lower state came from starting with parallel or opposed spins. The first, coarse run had moments, which died in the relaxation."]}, "run_times": {"relaxation_and_ground_state": ["The learned potential PET-MAD, first guess at the structure, which DFT may not use (6 atoms): 12 s on 4 vCPUs (Intel Xeon).", "Our DFT code, r²SCAN single point, 13 runs: from 6 s (6 atoms, 384 k-points, light settings) to 25 s (12 atoms, 192 k-points, spin-polarised, light settings) on 4 vCPUs, summing to 2.9 min.", "Our DFT code, r²SCAN relaxation, 2 runs (6 atoms, 432 k-points, spin-polarised, 7 steps): 26 to 28 s each on 4 vCPUs (Intel Xeon).", "Our DFT code, r²SCAN single point with band energies (6 atoms, 486 k-points, bands at 247 k-points): 13 s on 4 vCPUs (Intel Xeon).", "Our DFT code, r²SCAN single point with density of states (6 atoms, 288 k-points, 2,304-point k-mesh for the density of states): 18 s on 4 vCPUs (Intel Xeon).", "Our DFT code, r²SCAN+SOC single point with density of states (6 atoms, 288 k-points, 2,304-point k-mesh for the density of states): 17 s on 16 vCPUs (Intel Xeon).", "Together these used 22 vCPU-minutes."]}}